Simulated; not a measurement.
{"formula": "SrMnGe", "space_group": "P4/nmm", "property": "magnetic ground state among collinear orders", "method": {"name": "r²SCAN", "program": "dft", "known_error": "On insulators without a U in our tests, it told rightly whether a magnet has a net moment or is an antiferromagnet in 124 of 135, missed measured ordered moments by 0.4 μB on average, and gave an order to 9 of 22 that really have none. Its competing phases and elements may have used one too. Put on one zero, their energies agreed within 0.13 meV per atom in nine of ten, but about one magnetic run in fifty ended in another state."}, "notes": ["The moments are spins alone, and a site's is that within a sphere whose radius is about 0.4 of its atom's shortest bond."], "caution": "Some of these results are doubtful; see the notes after them.", "structure": {"origin_choice": 2, "cell": {"a": 4.398, "c": 7.476}, "sites": [["Sr", "2c", 0.25, 0.25, 0.3294], ["Mn", "2a", 0.75, 0.25, 0], ["Ge", "2c", 0.25, 0.25, 0.7983]], "relaxed_in": "r²SCAN", "starting_structure": "a calculated one from the Materials Project"}, "values": {"magnetic_order": "antiferromagnetic", "kind_of_order_is_decided_in_this_method": true, "net_moment_μB_per_formula_unit": 0.0, "site_moments_μB": {"Mn": [4.03, -4.03]}, "list_of_orders": [{"order": "the ground state's order (spins opposed in all of the Mn–Mn pairs at 3.15 Å, none at 4.46 Å and all at 7.47 Å)", "energy_meV_per_magnetic_atom": -268}, {"order": "spins opposed in all of the Mn–Mn pairs at 3.15 Å, none at 4.46 Å and none at 7.47 Å", "energy_meV_per_magnetic_atom": -265}, {"order": "spins opposed in half of the Mn–Mn pairs at 3.15 Å, all at 4.46 Å and all at 7.47 Å", "energy_meV_per_magnetic_atom": -174}, {"order": "spins opposed in half of the Mn–Mn pairs at 3.15 Å, all at 4.46 Å and none at 7.47 Å", "energy_meV_per_magnetic_atom": -169}, {"order": "parallel spins", "energy_meV_per_magnetic_atom": 0}]}, "measured": ["The measured magnetic order is antiferromagnetic (quoted by Guin et al., Advanced Materials, 2021).", "The measured ordered moment of its Mn atoms is 3.29 μB, at a low temperature, by neutron diffraction (quoted by Klosek et al., arXiv:cond-mat/0411436, 2004).", "A real order can be non-collinear, or repeat over a longer distance than any of the few arrangements that are calculated.", "An ordered moment that is measured by neutrons includes the orbital part, and in an antiferromagnet is lowered by zero-point fluctuations of the spins, while a calculated one is the spin within a sphere."], "ground_state": {"method": "r²SCAN", "program": "dft", "energy_above_hull_meV_per_atom": 0}, "notes_on_the_results": {"notes": ["By their coarse meshes of k-points, the list's energies can be several meV off.", "Spins are opposed in all of the Mn–Mn pairs at 3.11 Å and in none at 4.40 Å.", "This is the lowest state found from eight collinear starts. The list's distances and energies, per Mn, are from rougher runs with fewer k-points, on the structure relaxed from parallel spins. With the two compared states relaxed and with the full k-points, this state lies 280 meV per Mn below parallel spins. The list leaves out further states, from −151 up.", "Calculated moments can open a gap as narrow as this crystal's in one that is really a metal, as r²SCAN's do in TaSe₂, though a real gap may also be wider."]}}